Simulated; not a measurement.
{"formula": "CdS", "space_group": "P6_3mc", "property": "a dopant's or impurity's charge states, levels and formation energy", "of": {"defect": "interstitial Cl"}, "series": ["Guests between the atoms in CdS (P6_3mc)", "Cl between the atoms in different crystals"], "results": {"r²SCAN+rVV10": {"method": {"name": "r²SCAN+rVV10 supercell at one k-point, searched from several starting structures in PBEsol, with more supplied afterwards, corrected for its size, and set against HSE06's band edges, with the energies of the states that are stable or nearly so from a larger supercell of 96 atoms", "program": "VASP 6.6.1 for the supercells and the alignment of the band edges, and our DFT code for the host's permittivities, gap in HSE06 and competing phases, with our own scripts for the search, the relaxations and the size correction", "known_error": "As it's run here, against 10 measured levels of interstitials (all in Si or Ge), this method was 0.08 eV off on average, or 7% of the gap (18% at worst), where guessing mid-gap is 27% off. Any that it didn't find in the gap (2) count as at its edge. That passed our mark. The tests of the method as it's run here weren't blind: the calculation, and our rules for which values count, were refined after results on those cases had been seen, though nothing was fitted to them. Formation energies were checked only for 8 interstitial 3d metals in Si, and were 0.43 eV (16%) from measured ones on average, and mostly too low.", "formation_energies": "They are VASP's, all lowered by 0.08 eV, which is our DFT code's difference from it on single points at a charge of +1, each with its own elements. That is because VASP's PAW files here are lighter."}, "values": {"host_band_gap_in_HSE06_eV": 2.23, "stable_charges": [1, -1], "further_charges_may_be_stable": true, "transition_levels": [{"charges": "+1/-1", "above_valence_band_eV": 1.21, "below_conduction_band_eV": 1.02}], "formation_energy_with_fermi_level_at_valence_band_top_eV": {"+1": 0.72, "-1": 3.13}, "formation_energy_with_fermi_level_in_mid_gap_eV": 1.83, "growth_for_these_energies": {"favours_the_defect": "most", "chemical_potentials_from_elements_at_0_K_eV": {"Cl": -1.35}, "in_equilibrium_with": ["elemental S", "solid CdCl₂ from the Materials Project"]}}, "bader_charges": {"method": "Bader's partition of r²SCAN+rVV10's density in our DFT code, on VASP's structures and spins, in units of e. They are usually much smaller than formal charges.", "by_the_cell's_charge": {"+2": {"guest": -0.64, "nearest_neighbours": [{"element": "Cd", "count": 4, "mean_charge": 0.97, "in_the_perfect_crystal": 0.94}, {"element": "S", "count": 1, "mean_charge": -0.26, "in_the_perfect_crystal": -0.94}]}, "+1": {"guest": -0.65, "nearest_neighbours": [{"element": "Cd", "count": 4, "mean_charge": 0.97, "in_the_perfect_crystal": 0.94}, {"element": "S", "count": 1, "mean_charge": -0.49, "in_the_perfect_crystal": -0.94}]}, "−1": {"guest": -0.7, "nearest_neighbours": [{"element": "Cd", "count": 6, "mean_charge": 0.97, "in_the_perfect_crystal": 0.94}, {"element": "S", "count": 3, "mean_charge": -0.94, "in_the_perfect_crystal": -0.94}]}}}, "second_code": {"method": "Our DFT code repeated the stable states in r²SCAN+rVV10 as single points on VASP's structures and spins, with its own PAW files and its own energies of the elements. It then searched each for a lower electronic state, with the spin free and the atoms held. The structures, the band edges, any change in a larger supercell and any hydrogen-like estimate are taken from the first calculation, so those aren't checked.", "levels_above_valence_band": {"(+1/−1)": {"VASP_eV": 1.21, "dft_eV": 1.21, "difference_as_percent_of_the_gap": 0.4}}, "formation_energy_from_the_elements_in_mid_gap": {"VASP_eV": 0.56, "dft_eV": 0.48, "difference_as_percent": -14.3}, "search_by_charge": {"+2": "It found no state more than 0.05 eV lower.", "+1": "It found no state more than 0.05 eV lower.", "−1": "It found no state more than 0.05 eV lower."}}}, "HSE06": {"method": {"name": "HSE06 supercell at one k-point, with the atoms relaxed from where r²SCAN+rVV10 left them after a search in PBEsol, and from the structures that were supplied afterwards, and corrected for its size, with r²SCAN+rVV10's changes of energy in a larger supercell of 96 atoms", "program": "Our DFT code, after the semilocal runs in VASP 6.6.1, with our own scripts for the search, the relaxations and the size correction", "known_error": "As it's run here, against 9 measured levels of interstitials (all in Si or Ge), this method was 0.13 eV off on average, or 12% of the gap (28% at worst), where guessing mid-gap is 26% off. Any that it didn't find in the gap (2) count as at its edge. That missed our pass mark, since it lacked over a fifth of the levels. It gave no value for 1 more. The tests of the method as it's run here weren't blind: the calculation, and our rules for which values count, were refined after results on those cases had been seen, though nothing was fitted to them."}, "values": {"host_band_gap_eV": 2.23, "stable_charges": [1, -1], "further_charges_may_be_stable": true, "transition_levels": [{"charges": "+1/-1", "above_valence_band_eV": 1.36, "below_conduction_band_eV": 0.87}]}}, "DD-RSH-CAM": {"method": {"name": "DD-RSH-CAM supercell at one k-point, with the atoms relaxed from where r²SCAN+rVV10 left them after a search in PBEsol, and from the structures that were supplied afterwards, and corrected for its size, with r²SCAN+rVV10's changes of energy in a larger supercell of 96 atoms", "program": "Our DFT code, after the semilocal runs in VASP 6.6.1, with our own scripts for the search, the relaxations and the size correction", "known_error": "As it's run here, against 9 measured levels of interstitials (all in Si or Ge), this method was 0.23 eV off on average, or 20% of the gap (54% at worst), and mostly too high, where guessing mid-gap is 26% off. Any that it didn't find in the gap (2) count as at its edge. That missed our pass mark, since it lacked over a fifth of the levels. It gave no value for 1 more. The tests of the method as it's run here weren't blind: the calculation, and our rules for which values count, were refined after results on those cases had been seen, though nothing was fitted to them."}, "values": {"host_band_gap_eV": 2.81, "stable_charges": [1, -1], "further_charges_may_be_stable": true, "transition_levels": [{"charges": "+1/-1", "above_valence_band_eV": 1.7, "below_conduction_band_eV": 1.11}]}}}, "agreement": "The functionals r²SCAN+rVV10, HSE06 and DD-RSH-CAM agree that this defect can turn positive (a donor level) or negative (an acceptor level), and that it is stable at a charge of +1 and −1. A level counts here however deep it is, and needn't dope the crystal. Further charges may be stable in each. The one level that can be compared is (+1/−1): r²SCAN+rVV10, HSE06 and DD-RSH-CAM put it 54%, 61% and 60% of the way up their gaps, and differ by 7% of the gap. These results aren't independent: they share the structures that were supplied, the hybrids otherwise start from r²SCAN+rVV10's structures and spins, or from each other's, and try no other charge, and r²SCAN+rVV10 takes HSE06's band edges.", "formation_energy_from_the_elements_in_mid_gap": {"about": "The guest comes from its element at 0 K, and any atom that it replaces returns to its own, so no compound limits their chemical potentials. The Fermi level is in the middle of HSE06's gap, and each method has its own lowest charge there. The elements have r²SCAN's structures and magnetic orders in each method, but for weak moments and moves worth under 0.05 eV, and any change that r²SCAN found in a larger supercell is added in each. Unless it's noted otherwise, the r²SCAN and rev-vdW-DF2 values are VASP's, shifted by our DFT code's difference from it on single points in r²SCAN. The HSE06 value comes from the same code and supercells as its levels, with no dispersion forces. The rev-vdW-DF2 value comes from single points in VASP on r²SCAN's structures and spins, at each charge within 0.5 eV of the lowest in r²SCAN. HSE06's and rev-vdW-DF2's formation energies haven't been checked against measurements.", "r²SCAN+rVV10": {"program": "VASP, shifted towards our DFT code", "charge": 1, "energy_eV": 0.48}, "HSE06": {"program": "our DFT code", "charge": 1, "energy_eV": 0.87, "by_charge_with_fermi_level_at_valence_band_top_eV": {"+1": -0.24, "−1": 2.47}}, "rev-vdW-DF2": {"program": "VASP, shifted towards our DFT code", "charge": 1, "energy_eV": 0.62}, "agreement": {"on_the_sign": "they agree", "spread_eV": 0.39, "spread_as_percent_of_the_mean_size": 59}}, "explaining_quantities": {"about": "These are for the first supercell, and the charges that came out stable, except those whose energy is only an estimate. Each functional relaxes from the last one's structure, and stops once it's predicted to gain under 8 meV more (16 in r²SCAN, after its first step), so distances may be a few hundredths of an Å off its own minimum, or still the last one's. One k-point can split bonds that should be equal, by as much as 6% for a soft centre in a narrow gap, and so a splitting of that size doesn't show a real distortion. A guest's move off its site may be false too. Orbitals are Kohn–Sham ones at the supercell's one k-point, which misses the band edges, and count from that functional's own valence-band top with no correction for the cell's charge, so they aren't transition levels. The nearest atoms needn't all be bonded.", "host_band_edges_on_r²SCAN+rVV10's_structure_with_the_mean_potentials_aligned": {"r²SCAN+rVV10": {"valence_band_top_eV": 0.0, "conduction_band_bottom_eV": 1.6}, "HSE06": {"valence_band_top_eV": -0.38, "conduction_band_bottom_eV": 1.85}}, "host_static_permittivity_in_r²SCAN_principal_values": [8.5, 8.5, 9.1], "r²SCAN+rVV10": {"moments_and_shares": "within VASP's atomic spheres", "by_charge": {"+2": {"is_settled": false, "no_atom_moved_in_this_functional": true, "nearest_atoms_Å": {"Cd": [2.65, 2.72, 2.74, 2.83], "S": [3.16]}, "largest_move_of_a_host_atom_Å": 2.98, "the_cell's_moment_μB": 1, "moment_on_the_guest_μB": 0.0, "highest_filled_orbital": {"eV": -0.22, "percent_on_the_guest": 0}, "lowest_empty_orbital": {"eV": 0.47, "percent_on_the_guest": 0}}, "+1": {"no_atom_moved_in_this_functional": true, "nearest_atoms_Å": {"Cd": [2.59, 2.6, 3.01, 3.11], "S": [2.92]}, "largest_move_of_a_host_atom_Å": 2.46, "the_cell's_moment_μB": 0, "highest_filled_orbital": {"eV": 0.18, "percent_on_the_guest": 0}, "lowest_empty_orbital": {"eV": 2.52, "percent_on_the_guest": 1}}, "-1": {"nearest_atoms_Å": {"Cd": [2.64, 2.64, 2.64, 3.07, 3.07, 3.1], "S": [3.03, 3.04, 3.04, 3.28, 3.29, 3.29]}, "largest_move_of_a_host_atom_Å": 0.35, "the_cell's_moment_μB": 0, "highest_filled_orbital": {"eV": -0.03, "percent_on_the_guest": 17}, "lowest_empty_orbital": {"eV": 2.62, "percent_on_the_guest": 1}}}}, "HSE06": {"moments_and_shares": "Hirshfeld's and Voronoi's, in our DFT code", "by_charge": {"+3": {"is_settled": false, "nearest_atoms_Å": {"Cd": [2.65, 2.71, 2.74, 2.8], "S": [3.06]}, "largest_move_of_a_host_atom_Å": 2.76, "the_cell's_moment_μB": 0, "highest_filled_orbital": {"eV": -0.28, "percent_on_the_guest": 1}, "lowest_empty_orbital": {"eV": 2.86, "percent_on_the_guest": 2}}, "+2": {"is_settled": false, "nearest_atoms_Å": {"Cd": [2.67, 2.73, 2.75, 2.83], "S": [3.15]}, "largest_move_of_a_host_atom_Å": 2.99, "the_cell's_moment_μB": 1, "moment_on_the_guest_μB": 0.0, "highest_filled_orbital": {"eV": -0.25, "percent_on_the_guest": 0}, "lowest_empty_orbital": {"eV": 1.13, "percent_on_the_guest": 0}}, "+1": {"nearest_atoms_Å": {"Cd": [2.6, 2.59, 2.99, 3.1], "S": [2.91]}, "largest_move_of_a_host_atom_Å": 2.46, "the_cell's_moment_μB": 0, "highest_filled_orbital": {"eV": 0.13, "percent_on_the_guest": 1}, "lowest_empty_orbital": {"eV": 3.16, "percent_on_the_guest": 1}}, "-1": {"nearest_atoms_Å": {"Cd": [2.64, 2.64, 2.64, 3.09, 3.09, 3.11], "S": [2.99, 3.0, 3.0, 3.28, 3.28, 3.29]}, "largest_move_of_a_host_atom_Å": 0.31, "the_cell's_moment_μB": 0, "highest_filled_orbital": {"eV": -0.03, "percent_on_the_guest": 16}, "lowest_empty_orbital": {"eV": 3.26, "percent_on_the_guest": 1}}}}, "DD-RSH-CAM": {"moments_and_shares": "Hirshfeld's and Voronoi's, in our DFT code", "by_charge": {"+3": {"is_settled": false, "nearest_atoms_Å": {"Cd": [2.64, 2.7, 2.72, 2.78], "S": [3.05]}, "largest_move_of_a_host_atom_Å": 2.76, "the_cell's_moment_μB": 0, "highest_filled_orbital": {"eV": -0.28, "percent_on_the_guest": 1}, "lowest_empty_orbital": {"eV": 3.52, "percent_on_the_guest": 2}}, "+1": {"nearest_atoms_Å": {"Cd": [2.59, 2.59, 2.97, 3.09], "S": [2.91]}, "largest_move_of_a_host_atom_Å": 2.47, "the_cell's_moment_μB": 0, "highest_filled_orbital": {"eV": 0.16, "percent_on_the_guest": 1}, "lowest_empty_orbital": {"eV": 3.78, "percent_on_the_guest": 1}}, "-1": {"nearest_atoms_Å": {"Cd": [2.64, 2.64, 2.64, 3.08, 3.08, 3.1], "S": [3.0, 3.0, 3.0, 3.28, 3.28, 3.29]}, "largest_move_of_a_host_atom_Å": 0.31, "the_cell's_moment_μB": 0, "highest_filled_orbital": {"eV": -0.04, "percent_on_the_guest": 15}, "lowest_empty_orbital": {"eV": 3.88, "percent_on_the_guest": 1}}}}}, "structure": {"host": {"relaxed_in": "r²SCAN+rVV10", "relaxed_by": "our DFT code", "cell": {"a": 4.144, "c": 6.736}, "sites": [["Cd", "2b", "1/3", "2/3", 0], ["S", "2b", "1/3", "2/3", 0.3768]], "starting_structure": "a measured one from the Crystallography Open Database"}, "defect_in_r²SCAN+rVV10": {"supercell_vectors_Å": [[8.287, 0.0, -6.736], [-4.144, 7.177, -6.736], [4.144, 7.177, 6.736]], "the_16_nearest_atoms_from_the_guest_by_charge_Å": {"+2, not settled": [["Cd", 2.24, -1.15, 0.85], ["Cd", -2.31, -1.1, 0.93], ["Cd", -0.08, 0.14, -2.74], ["Cd", 0.22, 2.64, 1.02], ["S", -1.84, 2.54, -0.43], ["S", 1.9, -3.47, 0.05], ["S", 1.99, -0.98, 3.34], ["S", 2.01, -1.07, -3.31], ["S", -2.19, -3.4, 0.01], ["S", -2.19, -1.04, -3.31], ["S", 4.09, 0.23, -0.01], ["S", -2.14, -1.03, 3.41], ["S", -0.07, 2.58, -3.33], ["Cd", -0.08, 0.14, 4.24], ["S", -0.08, 2.55, 3.44], ["S", -4.28, 0.16, 0.05]], "+1": [["Cd", -2.29, -0.97, 0.73], ["Cd", 2.32, -0.92, 0.72], ["S", 0.01, 1.98, -2.15], ["Cd", 0.04, 2.99, 0.33], ["Cd", 0.0, -0.28, -3.09], ["S", 2.05, -0.6, 3.17], ["S", -2.08, -3.23, -0.29], ["S", 2.13, -3.23, -0.2], ["S", -2.14, -0.78, 3.21], ["Cd", -0.09, 0.49, 3.91], ["S", -0.06, 2.77, 2.87], ["S", -4.09, 0.48, -0.22], ["S", 4.16, 0.46, -0.2], ["Cd", 0.0, -4.32, 0.62], ["S", -2.26, -0.96, -3.64], ["S", 2.25, -0.98, -3.69]], "-1": [["Cd", -2.05, 1.16, -1.18], ["Cd", 0.02, -2.36, -1.18], ["Cd", 2.04, 1.2, -1.16], ["S", 2.3, 1.34, 1.46], ["S", -2.33, 1.31, 1.45], ["S", -0.01, -2.67, 1.45], ["Cd", -0.03, 2.28, 2.05], ["Cd", 1.98, -1.15, 2.05], ["Cd", -2.0, -1.17, 2.06], ["S", 2.16, -1.22, -2.15], ["S", -0.01, 2.48, -2.15], ["S", -2.14, -1.26, -2.16], ["S", -0.04, 4.71, 1.23], ["S", 4.08, -2.35, 1.24], ["S", -4.09, -2.39, 1.24], ["Cd", 4.2, -2.39, -1.3]]}}}, "notes": {"on all the methods": ["Charges from +3 to −1 were calculated, in a supercell of 48 atoms whose images lie 10.7 Å apart. There, at one mean-value k-point, away from Γ, VASP relaxed 56 defect structures with PBEsol, and then, with r²SCAN+rVV10, the best at each charge that the defect held. A relaxation stops, often at its first step in the second functional, once it is predicted to gain under 4 meV more in the first or 8 meV in the second (16 after its first step), and that gain is counted. One that runs out of steps may have up to 50 meV left. The size correction (after Kumagai and Oba) uses a static permittivity of 8.5 to 9.1 by axis. Of the structures in PBEsol, 36 began from random places, at charges of +1, 0 and −1. Where PBEsol left other forms near the best there, the lowest few were relaxed in r²SCAN+rVV10 too. Last, six in PBEsol began from the best structure of a nearby charge. That stage found no clearly lower state that is counted. Since the first supercell's size can decide between close structures, one more of them, at a charge of +1, was relaxed in r²SCAN+rVV10 in a larger one too. No clearly lower state came of that. After all that, three more structures were supplied, since other runs of ours suggested a lower state or a further stable charge. At +3, +2 and +1 there were three that we had reached by relaxations, at this charge or others, from a starting structure with the guest in a host atom's place and that atom beside it. Each was relaxed in r²SCAN+rVV10 in the first supercell and, if it was sound there, in the larger one, which decides. That lowered r²SCAN+rVV10's own state by 0.43 eV at +1. At +3 and +2 it gave the only state that the defect holds by itself in r²SCAN+rVV10. This study's search in PBEsol hadn't reached +3 and +2. Each form that we had reached so was also tried in PBEsol at any nearby charge where it seemed promising, and only the best were supplied.", "But for what was supplied, only its likeliest places and some random ones were calculated, so a lower one may have been missed.", "A guest that takes a host atom's site, and leaves that atom between the others, can count as this defect too, but the search often misses such forms. The values aren't compared with those of the two as separate defects, which may cost less.", "Only the nearest neighbours are listed, so longer bonds may be left out.", "Every value leaves out spin–orbit coupling, which in r²SCAN+rVV10 hardly changes the host's gap.", "The host was relaxed with its symmetry kept. On a coarser k-mesh that both codes took, VASP's gap with the supercell's PAW files differs from our DFT code's in HSE06 by −0.007 eV (−0.3%), and in DD-RSH-CAM by +0.011 eV (+0.4%).", "DD-RSH-CAM's share of exact exchange comes from the electronic permittivity in r²SCAN, and wasn't made self-consistent. Fitted to the screening in the random-phase approximation on r²SCAN's bands, its inverse range is 1.25 Å⁻¹.", "The search can still miss a lower structure. In 91 settled defects of a random sample, twelve further random starting structures at each charge that they held lowered the least energy at some Fermi level by over 0.1 eV in 11, in r²SCAN's first supercell. The median of those falls was 0.4 eV (17% of the gap), and the largest 1.9 eV. Counting unstable charges too, 27 of 424 states fell by over 0.1 eV. This record's values include no such further random structures.", "To scale any error here, 0.1 eV is 4.5% of this crystal's gap in HSE06. The tests and other runs of ours that the methods' notes cite mostly used earlier builds of the programs."], "on r²SCAN+rVV10": ["Aligned by the mean electrostatic potential, HSE06's valence-band top lies 0.38 eV below r²SCAN+rVV10's, and its conduction-band bottom 0.26 eV above r²SCAN+rVV10's, whose gap is 1.60 eV with the supercell's settings. Unless it is said below, a deep level stays put while those edges move, so its depth changes by that edge's shift.", "With r²SCAN+rVV10, VASP also relaxed the states that are stable or nearly so in a larger supercell, of 96 atoms whose images lie 13.5 Å apart, and corrected them likewise. That changed their energies by −0.01 eV at +3, −0.02 eV at +2, 0.00 eV at +1, −0.04 eV at 0, +0.04 eV at 0 with the hole trapped and −0.01 eV at −1. The results include those changes, while the structures and the relaxation that follows a capture are the first cell's. Any other charge takes the change of the nearest one that was repeated without a trapped carrier. Counting from the valence-band top, the first cell alone gave (+3/+1) unsettled at 0.12 eV; (+1/−1) at 1.21 eV. Not all of that is settled. A still larger cell might move (+2/+1) by up to as much again, either way.", "The level (+1/−1) takes more than one electron at once (negative U), and there the charge 0 lies 0.24 eV higher with its hole self-trapped (and its self-interaction taken out).", "At a charge of −1, it has 6 Cd at 2.64 to 3.10 Å and 3 S at 3.04 Å. At a charge of +1, it has 4 Cd at 2.59 to 3.11 Å and 1 S at 2.92 Å, and one S atom has moved 2.5 Å away from it, and two S have formed a bond of 2.09 Å. At a charge of +2, with one unpaired electron and 76% of the atoms' spin on two S, it has 4 Cd at 2.65 to 2.83 Å and 1 S at 3.16 Å, and one S atom has moved 3.0 Å away from it, and two S have formed a bond of 2.02 Å.", "At a charge of +3 it or the atoms near it can rearrange, but the best such structure that was found misses being stable by 0.03 eV where it comes nearest: it has 4 Cd at 2.64 to 2.81 Å and 1 S at 3.09 Å, and one S atom has moved 2.8 Å away from it, and two S have formed a bond of 2.05 Å.", "From its element at 0 K, whatever else that would form, it costs 1.36 eV less.", "The following capture's numbers are only for information, and aren't settled, since one of its two states is never stable. At a charge of 0 the defect can capture an electron from the conduction-band bottom, which frees 1.26 eV. The atoms then move, by 13.4 amu^½ Å in mass-weighted distance, and give 1.16 eV to phonons, so the emission peaks at 0.10 eV. Of that relaxation, 0.17 eV is the correction for the cell's size, mostly for the ions' polarisation beyond it. The motion and its forces are only those within the cell. Any error in HSE06's gap passes into these energies. So this capture's relaxation probably includes a step from one well to another, which one pair of parabolas doesn't describe, and no phonon energy, Huang–Rhys factor, barrier or width is given. This capture is at the level (0/−1), 0.97 eV above the valence-band top and 1.26 eV below the conduction-band bottom. That isn't among the levels above, since the state at a charge of 0 misses being stable by 0.24 eV where it comes nearest. In that state the hole traps itself. 54% of its orbital is on one S, with 22% on one Cl and 9% on another S nearby. The first S's 4 bonds to Cd, of 2.47 to 2.65 Å, lengthen by between 0.00 and 1.60 Å. The S moves 0.91 Å relative to those neighbours.", "At a charge of +2 the last hole lies on the host, is repelled by the defect, and is bound by less than the valence-band top moves from r²SCAN to HSE06, so that charge isn't counted. Whether a charge more positive than +1 is stable isn't known, since that turns on an energy that this method can't give.", "These numbers aren't settled, and are only for information. With the Fermi level at the valence-band top, the formation energy came out at 0.48 eV at a charge of +3 and 0.45 eV at +2. Counted from the valence-band top, the runs put the level (+2/+1) at 0.27 eV.", "With the Fermi level at the valence-band top, the formation energy is 2.17 eV at a charge of 0. By these runs that charge is never stable.", "Cl₂ is taken as no richer than at 1000 K and 1 bar, and all else is at 0 K.", "The search was cut short on the side of more positive charges, so one that isn't counted may be stable near the valence band.", "The chemical potentials rest on energies at 0 K in r²SCAN+rVV10, by our DFT code, of the elements, the host and any competing phases, each relaxed within its symmetry and searched for lower magnetic states in small cells. Those phases were picked from lists of known and predicted crystals by earlier calculations and learned potentials' estimates, so one may have been missed. Unmeasured cells that seem to be only the host with a little of the guest weren't counted.", "At a charge of +2 and +1 it has in effect taken one S's site in the first supercell, so the atom without a site is the host's."], "on HSE06": ["Our DFT code then relaxed the perfect cell and seven of the defect's structures in HSE06, on the same lattice but without dispersion forces. The perfect cell's atoms hardly moved. The valence-band top and the gap of 2.23 eV are HSE06's by our DFT code for the crystal's own cell, whose atoms were relaxed likewise, but on a k-mesh and with its symmetry kept. That hardly changed the gap.", "A charge of +3 or +2 isn't counted, since in r²SCAN the last carrier at +2 lies on the host, and is repelled by the defect.", "At each structure's end our DFT code searched for a lower electronic state, with the net spin free. The atoms were held in that search, so it can miss a state that is lower only once they have moved. For the states that count it found none more than 0.03 eV lower.", "Last, this hybrid relaxed the defect straight from each supplied structure. At +3, +2 and +1 that gave the state that counts, whose gain on relaxing is from there.", "With r²SCAN+rVV10, VASP also relaxed the states that are stable or nearly so in a larger supercell, of 96 atoms whose images lie 13.5 Å apart, and corrected them likewise. That changed their energies by −0.01 eV at +3, −0.02 eV at +2, 0.00 eV at +1, +0.04 eV at 0 and −0.01 eV at −1. HSE06 wasn't run in that cell, and its energies at those charges are given the same changes. A still larger cell might move a level by up to as much again, either way. Any other charge takes the change of the nearest one that was repeated without a trapped carrier. Where its own hole is spread and not trapped, that state takes the change of the one without it.", "As the Fermi level rises through the gap, the defect's charge seems to go from +3 to +2, then +1, then −1. (+3/+2) isn't settled, and came out 0.17 eV above the valence-band top and 2.05 eV below the conduction-band bottom. (+2/+1) isn't settled, and came out 0.20 eV above the valence-band top and 2.03 eV below the conduction-band bottom. (+1/−1) lies 1.36 eV above the valence-band top and 0.87 eV below the conduction-band bottom. It takes more than one electron at once (negative U), and there the charge 0 lies 0.55 eV higher.", "Counting from the valence-band top, the study from r²SCAN+rVV10's energies, in the same gap, has (+2/+1) at 0.27 eV; (+1/−1) at 1.21 eV. Not all of that study's levels are settled.", "At a charge of −1, it has 6 Cd at 2.64 to 3.11 Å and 3 S at 3.00 Å. At a charge of +1, it has 4 Cd at 2.59 to 3.10 Å and 1 S at 2.91 Å, and one S atom has moved 2.5 Å away from it, and two S have formed a bond of 2.08 Å. At a charge of +2, with one unpaired electron and 78% of the atoms' spin on two S, it has 4 Cd at 2.67 to 2.83 Å and 1 S at 3.15 Å, and one S atom has moved 3.0 Å away from it, and two S have formed a bond of 2.00 Å. At a charge of +3, it has 4 Cd at 2.65 to 2.80 Å and 1 S at 3.06 Å, and one S atom has moved 2.8 Å away from it, and two S have formed a bond of 2.05 Å.", "The defect's own relaxation in HSE06 gained 0.02 eV at +3, 0.01 eV at +2, 0.01 eV at +1, 0.02 eV at 0 and 0.01 eV at −1.", "That near the valence-band top, and at so high a charge, (+3/+2) and (+2/+1) may not lie in the gap at all, given the error of the correction for the cell's size. The study stops at a charge of +3, though the defect may have more electrons to lose. So a level may be missing where the Fermi level is low.", "The search can miss holes that are trapped on separate anions, and the hybrid was given a further start for them only where its notes say so, on one choice of atoms. So a state with several holes may lie lower than any here, by some tenths of an eV or more, which would move or add levels on the valence band's side.", "At a charge of +3, +2 and +1 it has in effect taken one S's site in the first supercell, so the atom without a site is the host's."], "on DD-RSH-CAM": ["Our DFT code then relaxed the perfect cell and seven of the defect's structures in DD-RSH-CAM, on the same lattice but without dispersion forces. The perfect cell's atoms hardly moved. The valence-band top and the gap of 2.81 eV are DD-RSH-CAM's by our DFT code for the crystal's own cell, whose atoms were relaxed likewise, but on a k-mesh and with its symmetry kept. That hardly changed the gap. DD-RSH-CAM's share of exact exchange falls from 100% at short range to 18% at long range, which is the inverse of the crystal's electronic permittivity, and is half way between at 0.4 Å.", "A charge of +3 isn't counted, since in r²SCAN the last carrier at +2 lies on the host, and is repelled by the defect.", "At each structure's end our DFT code searched for a lower electronic state, with the net spin free. The atoms were held in that search, so it can miss a state that is lower only once they have moved. For the states that count it found none more than 0.03 eV lower.", "Last, this hybrid relaxed the defect straight from each supplied structure. At +3, +2 and +1 that gave the state that counts, whose gain on relaxing is from there.", "With r²SCAN+rVV10, VASP also relaxed the states that are stable or nearly so in a larger supercell, of 96 atoms whose images lie 13.5 Å apart, and corrected them likewise. That changed their energies by −0.01 eV at +3, −0.02 eV at +2, 0.00 eV at +1, +0.04 eV at 0 and −0.01 eV at −1. DD-RSH-CAM wasn't run in that cell, and its energies at those charges are given the same changes. A still larger cell might move a level by up to as much again, either way. Any other charge takes the change of the nearest one that was repeated without a trapped carrier. Where its own hole is spread and not trapped, that state takes the change of the one without it.", "As the Fermi level rises through the gap, the defect's charge seems to go from +3 to +1, then −1. (+3/+1) isn't settled, and came out 0.54 eV above the valence-band top and 2.27 eV below the conduction-band bottom. It takes more than one electron at once, but there the charge +2 lies 0.02 eV higher, so near that a negative U isn't shown. (+1/−1) lies 1.70 eV above the valence-band top and 1.11 eV below the conduction-band bottom. It takes more than one electron at once (negative U), and there the charge 0 lies 0.56 eV higher.", "Counting from the valence-band top, the study from r²SCAN+rVV10's energies, in HSE06's gap of 2.2 eV, has (+2/+1) at 0.27 eV; (+1/−1) at 1.21 eV. That puts (+2/+1) 1.95 eV and (+1/−1) 1.02 eV below HSE06's conduction-band bottom. Not all of that study's levels are settled.", "At a charge of −1, it has 6 Cd at 2.64 to 3.10 Å and 3 S at 3.00 Å. At a charge of +1, it has 4 Cd at 2.59 to 3.09 Å and 1 S at 2.91 Å, and one S atom has moved 2.5 Å away from it, and two S have formed a bond of 2.07 Å. At a charge of +3, it has 4 Cd at 2.64 to 2.78 Å and 1 S at 3.05 Å, and one S atom has moved 2.8 Å away from it, and two S have formed a bond of 2.04 Å.", "The defect's own relaxation in DD-RSH-CAM gained 0.02 eV at +3, 0.02 eV at +2, 0.01 eV at +1, 0.01 eV at 0 and 0.01 eV at −1.", "The study stops at a charge of +3, though the defect may have more electrons to lose. So a level may be missing where the Fermi level is low.", "At a charge of +3 and +1 it has in effect taken one S's site in the first supercell, so the atom without a site is the host's."]}, "run_times": ["HSE06 single point, with a search for lower states, in our DFT code (48 atoms): 13 s on one H100.", "HSE06 relaxation, with a search for lower states, in our DFT code (48 atoms): 13 s on one H200.", "HSE06 band edges of the host in our DFT code (4 atoms): 8 s on 16 vCPUs (AMD EPYC).", "HSE06 relaxation of the host's own cell in our DFT code (4 atoms): 7 s on 8 vCPUs (AMD EPYC).", "HSE06 relaxation, with a search for lower states, in our DFT code, 4 runs (49 atoms): 289 to 928 s each on 8 vCPUs (AMD EPYC, Intel Xeon).", "DD-RSH-CAM single point, with a search for lower states, in our DFT code (48 atoms): 29 s on one H100.", "DD-RSH-CAM relaxation, with a search for lower states, in our DFT code (48 atoms): 11 s on one H200.", "DD-RSH-CAM band edges of the host in our DFT code (4 atoms): 9 s on 16 vCPUs (AMD EPYC).", "DD-RSH-CAM relaxation of the host's own cell in our DFT code (4 atoms): 24 s on 8 vCPUs (Intel Xeon).", "DD-RSH-CAM relaxation, with a search for lower states, in our DFT code, 4 runs (49 atoms): 317 to 741 s each on 8 vCPUs (AMD EPYC, Intel Xeon).", "HSE06 relaxation, with a search for lower states, in our DFT code, 3 runs (49 atoms): 13 to 19 s each on one H100.", "DD-RSH-CAM relaxation, with a search for lower states, in our DFT code, 3 runs (49 atoms): 19 to 27 s each on one H100.", "HSE06 single point of a reference in our DFT code (2 atoms): 5 s on 8 vCPUs (AMD EPYC).", "r²SCAN+rVV10 single point, with a search for lower states, in our DFT code, 4 runs (48 to 49 atoms): 30 to 166 s each on 8 vCPUs (AMD EPYC, AMD EPYC 9755, Intel Xeon).", "r²SCAN+rVV10 single point of a reference in our DFT code (2 atoms): 3 s on 8 vCPUs (AMD EPYC).", "G₀W₀ of the host in our DFT code (4 atoms): 8 s on 16 vCPUs (AMD EPYC).", "G₀W₀ of a doped supercell in our DFT code (49 atoms): 104 s on 16 vCPUs (AMD EPYC 9755)."]}